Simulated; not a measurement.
{"formula": "Na4UO5", "space_group": "I4/m", "property": "band gap", "method": {"name": "HSE06, without phonons or spin–orbit coupling, but for the values that name the coupling", "program": "dft", "known_error": "In our three tests on gaps that end in an empty f level, HSE06 without spin–orbit coupling lay 0 to 1.1 eV above the measured optical gap."}, "notes": ["The change that spin–orbit coupling makes to the gap is from HSE06 made self-consistent with it.", "Coordinates of k are in the reciprocal axes of the conventional cell."], "structure": {"cell": {"a": 7.487, "c": 4.633}, "sites": [["Na", "8h", 0.1953, 0.4045, 0], ["U", "2a", 0, 0, 0], ["O", "2b", 0, 0, 0.5], ["O", "8h", 0.0795, 0.7418, 0]], "relaxed_in": "r²SCAN", "starting_structure": "a calculated one from the Materials Project"}, "values": {"band_gap_eV": 4.1, "gap_type": "indirect", "valence_top_at": "zone-boundary point k = (0.5, 0.5, 0)", "conduction_bottom_at": "zone-boundary point k = (0.5, 0, 0.5)", "least_direct_gap_eV": 4.16, "least_direct_gap_at": "zone-boundary point k = (0.5, 0.5, 0)", "band_gap_with_spin_orbit_eV": 3.74, "least_direct_gap_with_spin_orbit_eV": 3.86}, "ground_state": {"method": "r²SCAN", "program": "dft", "energy_above_hull_meV_per_atom": 0, "band_gap_eV": 2.4, "band_gap_with_spin_orbit_eV": 2.08, "magnetic_order": "none"}, "notes_on_the_results": {"notes": ["The remaining notes are on the crystal's structure and ground state.", "An estimate puts this formula's other structure higher. It rests on a stored DFT result in the DFT code's r²SCAN."]}, "run_times": {"this_property": ["HSE06 single point with band energies, 2 runs (10 atoms): 20 s (45 k-points, bands at 3 k-points) and 34 s (81 k-points, bands at 5 k-points) on 16 vCPUs (AMD EPYC).", "HSE06+SOC single point with band energies (10 atoms, 45 k-points, bands at 3 k-points): 86 s on 16 vCPUs (AMD EPYC).", "Together these used 37 vCPU-minutes."]}}